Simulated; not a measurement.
{"formula": "La6NTe5", "space_group": "C2/m", "property": "orbital make-up of the electronic states", "method": {"name": "r²SCAN+rVV10, with Löwdin's projections of the states", "program": "our DFT code", "known_error": "In our tests on 61 crystals, our DFT code and VASP agreed within 0.05 eV on a centre and 1 point on a share nine times in ten, but another choice of orbitals often changes a share by 10 to 60% of itself, and typically moves a centre by 0.1 eV, or by 0.3 for an early metal's d and 0.7 for a metal's p."}, "notes": ["Our DFT code projects the states on free atoms' orbitals, made orthogonal by Löwdin's method, and our own script averages over energy, so counts and shares are approximate.", "A shell's centre is the mean energy of the middle 80% of its filled states, over all its element's atoms, and its marks are the means around their 10% and 90% points. Its count includes its share of the bonds, so a formally empty shell has one too.", "What a shell has below the lowest energy that is counted, as in the 2s bands of N, O and F, is left out, so its count can be short.", "Energies are from the Fermi level, and states are counted down to −12 eV, or −17 for Te 5s. A shell may have gaps between its marks, so its centre is a mean and needn't be a level. Weight in a distant band can pull a mark far out, and the centre too.", "Densities of states are of both spins, and are converged to about 5%, except beside narrow peaks and in dips. Those at the Fermi level are averaged over about 0.1 eV, so beside a steep edge they take in its tail.", "The rest of the states lies in shells that aren't named, such as most elements' outer s, or in no orbital, as between the atoms. Most metals' empty p shells aren't projected on, so their neighbours' counts and shares take in part of that weight.", "The d shell of La is wide enough to take in part of the neighbours' states, so its weight in the filled states and at the Fermi level can be too high.", "The f shell of La is empty in the free atom, so its count is mixed in from other states, and its weight in the filled states and at the Fermi level depends much on the projection.", "These states are calculated without spin–orbit coupling, which would split Te 5p."], "structure": {"cell": {"a": 7.746, "b": 13.311, "c": 7.629, "beta": 109.39}, "sites": [["La", "4i", 0.2123, 0, 0.7647], ["La", "8j", 0.2113, 0.1426, 0.2128], ["N", "2a", 0, 0, 0], ["Te", "2d", 0, 0.5, 0.5], ["Te", "4g", 0, 0.3366, 0], ["Te", "4h", 0, 0.1833, 0.5]], "relaxed_in": "r²SCAN+rVV10", "starting_structure": "a calculated one from the Alexandria database"}, "values": {"filled_shells": {"La 5d": {"electrons_per_atom": 2.0, "centre_eV": -2.68, "lower_mark_eV": -5.6, "upper_mark_eV": -0.2}, "La 4f": {"electrons_per_atom": 0.2, "centre_eV": -2.24, "lower_mark_eV": -4.1, "upper_mark_eV": -0.1}, "N 2p": {"electrons_per_atom": 4.0, "centre_eV": -3.0, "lower_mark_eV": -3.7, "upper_mark_eV": -2.8}, "Te 5s": {"electrons_per_atom": 1.6, "centre_eV": -11.93, "lower_mark_eV": -12.3, "upper_mark_eV": -11.7}, "Te 5p": {"electrons_per_atom": 4.4, "centre_eV": -3.66, "lower_mark_eV": -4.7, "upper_mark_eV": -2.7}}, "states_at_the_fermi_level_per_eV_per_atom": 0.65, "mean_states_per_eV_per_atom_in_ranges_from_the_fermi_level": {"−1.5 to 0 eV": 0.28, "−0.3 to 0 eV": 0.6, "0 to 0.3 eV": 0.63, "0 to 1.5 eV": 1.16}, "shares_at_the_fermi_level_percent": {"La 5d": 78, "La 4f": 11, "Te 5p": 5, "the rest": 5}, "states_at_the_fermi_level_per_eV_per_atom_of_its_element": {"La 5d": 1.02, "La 4f": 0.15, "N 2p": 0.034, "Te 5s": 0.006, "Te 5p": 0.083}}, "ground_state": {"method": "r²SCAN+rVV10", "program": "our DFT code", "energy_above_hull_meV_per_atom": 93, "magnetic_order": "none"}, "notes_on_the_results": {"notes": ["Within 1.5 eV of the Fermi level the density of states, per eV and atom and averaged over about 0.1 eV, is highest (4.23) at the upper end of that range. Unaveraged, it is under 0.002, as in a gap or a very light band, from about −2.17 to −1.27 eV."]}, "run_times": {"this_property": ["Our DFT code, r²SCAN+rVV10 single point with density of states (12 atoms, 180 k-points, 900-point k-mesh for the density of states): 76 s on 16 vCPUs (AMD EPYC)."]}}